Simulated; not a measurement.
{"formula": "BaRuF6", "space_group": "P-1", "property": "refractive index and optical absorption", "method": {"name": "r²SCAN by independent particles, moved to HSE06's gap, without excitons, local fields, phonons or spin–orbit coupling", "program": "dft", "known_error": "We have no test on magnets, and in our tests on 54 other crystals with direct gaps over 1.2 eV, it missed the refractive index measured below the gap by 3% on average."}, "notes": ["The onsets share the error of HSE06's gap. In our one test on a magnet of a 4d or 5d metal HSE06's gap was about 2 eV wider than the measured one, and in 44 magnetic insulators of 3d metals it missed by 0.7 eV on average.", "Coordinates of k are in the reciprocal axes of the conventional cell.", "The remaining notes are on the crystal's structure and ground state.", "r²SCAN can choose the wrong magnetic order, or give one to a crystal that really has none."], "caution": "Some of these results are doubtful; see the notes after them.", "structure": {"cell": {"a": 4.824, "b": 4.858, "c": 5.02, "alpha": 97.83, "beta": 98.12, "gamma": 98.01}, "sites": [["Ba", "1a", 0, 0, 0], ["Ru", "1h", 0.5, 0.5, 0.5], ["F", "2i", 0.1774, 0.272, 0.5731], ["F", "2i", 0.2637, 0.5683, 0.1764], ["F", "2i", 0.429, 0.8266, 0.7348]], "relaxed_in": "r²SCAN", "starting_structure": "a calculated one from the Alexandria database"}, "values": {"refractive_index_at_long_wavelengths": 1.66, "electronic_permittivity": 2.76, "refractive_index_at_589_nm": 1.69, "refractive_index_at_589_nm_by_polarisation": {"at 39° from b": 1.67, "at 12° from c": 1.69, "at 53° from b": 1.72}, "birefringence_at_long_wavelengths": 0.05, "birefringence_at_589_nm": 0.05, "abbe_number": null, "onset_of_direct_absorption_at_1_per_μm_eV": 2.58, "onset_above_band_gap_eV": 0.16, "onset_of_direct_absorption_at_10_per_μm_eV": 5.99, "direct_absorption_at_589_nm_per_μm": 0, "efficiency_of_an_ideal_solar_cell_0.5_μm_thick_by_direct_absorption_percent": 3.9}, "ground_state": {"method": "r²SCAN", "program": "dft", "energy_above_hull_meV_per_atom": 0, "magnetic_order": "ferromagnetic", "kind_of_order_is_decided_in_this_method": false}, "notes_on_the_results": {"notes": ["Every transition is moved up by 1.86 eV, which makes the least direct gap 2.48 eV, as in HSE06. The band gap in HSE06 is 2.41 eV, and without phonons nothing is absorbed between the two.", "The transition across r²SCAN's least direct gap, at the zone-boundary point k = (0.5, −0.5, 0), is forbidden or nearly so: its Kane energy 2|p|²/m is under 0.01 eV. No transition at that point up to 3.0 eV higher has a mean Kane energy of 1 eV.", "The polarisations' onsets lie close together: their spread, from where one reaches 1 per μm to where all do, is 0.06 eV.", "Up to 9 eV, the mean ε₂, smoothed by 0.1 eV, has peaks of 0.35 at 2.7 eV and 2.1 at 6.8 eV.", "The mean index rises by 0.0921 from 656 to 486 nm, for an Abbe number of 7.5, which doesn't count, since the crystal absorbs at or near those wavelengths.", "Sunlight (AM1.5G) offers 7.3 mA/cm² above the band gap of 2.41 eV, of which a film 500 nm thick on a mirror, with no reflection at its front, absorbs 2.0 by direct transitions. With only the radiative loss of a perfect absorber with that gap, a film's efficiency would be 3.9%. That is as uncertain as the absorption near the edge.", "The shift exceeds the gap that it corrects, so the strength of the absorption near the edge is uncertain. Where that absorption is strong, the index is uncertain too, even at long wavelengths. In a magnet one shift for all transitions is crude, and those within an ion's own shell, which colour many such crystals, are missing.", "The remaining notes are on the crystal's structure and ground state.", "The crystal's relaxation began in space group R-3 with 8 atoms in the primitive cell, and didn't keep that symmetry.", "The magnetic order is undecided, since the lowest states are too close to rank with confidence.", "Without a U, the gap in r²SCAN of a compound with moments on an open d shell can be several times too narrow.", "The ground state leaves out spin–orbit coupling, which is strong on Ru, and can change or remove the moments, and with them the order and any gap."]}, "run_times": {"this_property": ["HSE06 single point with band energies (8 atoms, 64 k-points, bands at 2 k-points, spin-polarised): 33 s on 16 vCPUs (AMD EPYC).", "r²SCAN single point with independent-particle optics (8 atoms, 360 k-points, 70 bands, k·p interpolation between the k-points, spin-polarised): 41 s on 16 vCPUs (AMD EPYC).", "r²SCAN single point with independent-particle optics (8 atoms, 360 k-points, 1 k-point for the optics, 22 empty bands, spin-polarised): 37 s on 16 vCPUs (AMD EPYC).", "Together these used 30 vCPU-minutes."]}}